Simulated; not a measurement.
{"formula": "Nb4Rh5Bi5", "space_group": "I-4", "property": "band gap", "method": {"name": "HSE06, without phonons or spin–orbit coupling, but for the values that name the coupling", "program": "dft", "known_error": "In our tests on 13 compounds of Ru, Rh or Os without moments, to which it gave under 2.3 eV, HSE06's gap was always wider than the measured one, by 0.35 eV on average."}, "notes": ["The change that spin–orbit coupling makes to the gap is from HSE06 made self-consistent with it.", "Coordinates of k are in the reciprocal axes of the conventional cell."], "values": {"band_gap_eV": 1.22, "gap_type": "indirect", "valence_top_at": "zone-boundary point k = (0.5, 0, 0.5)", "conduction_bottom_at": "zone-boundary point k = (0.5, 0.5, 0)", "least_direct_gap_eV": 1.62, "least_direct_gap_at": "zone-boundary point k = (0.5, 0, 0.5)", "band_gap_with_spin_orbit_eV": 1.16, "least_direct_gap_with_spin_orbit_eV": 1.56}, "structure": {"cell": {"a": 9.862, "c": 6.3}, "sites": [["Nb", "8g", 0.0968, 0.1988, 0.2568], ["Rh", "2a", 0, 0, 0], ["Rh", "8g", 0.1084, 0.7168, 0.4708], ["Bi", "2c", 0, 0.5, 0.25], ["Bi", "8g", 0.0861, 0.2207, 0.762]], "relaxed_in": "r²SCAN", "starting_structure": "a calculated one from the Open Quantum Materials Database"}, "ground_state": {"method": "r²SCAN", "program": "dft", "energy_above_hull_meV_per_atom": 0, "band_gap_eV": 0.84, "band_gap_with_spin_orbit_eV": 0.8, "magnetic_order": "none"}, "run_times": {"this_property": ["HSE06 single point with band energies, 2 runs (14 atoms): 30 s (3×3×3 k-mesh, bands at 2 k-points) and 1.7 min (45 k-points, bands at 4 k-points) on 16 vCPUs (Intel Xeon).", "HSE06+SOC single point with band energies (14 atoms, 3×3×3 k-mesh, bands at 2 k-points): 3.3 min on 32 vCPUs (Intel Xeon).", "Together these used 2.3 vCPU-hours."]}}